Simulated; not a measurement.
{"formula": "BaSi(PO4)2", "space_group": "C2/m", "property": "point defect", "of": {"defect": "Mn on Si's site"}, "method": {"name": "r²SCAN supercell at one k-point, searched from several starting structures in PBEsol, corrected for its size, and set against HSE06's band edges", "program": "VASP 6.6.1, with our DFT code for the band edges and the permittivity, and pydefect 0.10.1 for the correction", "known_error": "Twenty-nine levels of Ti to Cu, nearly all in tetrahedral semiconductors, were 0.2 eV from measured ones on average, but both in gaps of over 3.5 eV were 0.8 too high; formation energies were 0.5 eV off for Schottky and Frenkel pairs, nearly all in halides, and a like calculation of neutral oxygen vacancies was 0.8 eV off."}, "notes": ["Charges from +3 to −3 were calculated, in a supercell of 96 atoms whose images lie 10.5 Å apart. There, at one mean-value k-point, away from Γ, VASP relaxed 40 defect structures with PBEsol, and then, with r²SCAN, the best at each charge that the defect held. A relaxation stops, often at its first step in the second functional, once it is predicted to gain under 4 meV more in the first or 8 meV in the second, and that gain is counted. One that runs out of steps may have up to 50 meV left. The size correction (after Kumagai and Oba) uses a static permittivity of 7.1 to 9.3 by axis.", "The remaining notes are on the crystal's structure and ground state.", "The gap in r²SCAN is typically 20 to 30% too narrow, by our tests."], "caution": "Some of these results are doubtful; see the notes after them.", "structure": {"cell": {"a": 7.902, "b": 4.974, "c": 7.658, "beta": 94.73}, "sites": [["Ba", "2a", 0, 0, 0], ["Si", "2c", 0, 0, 0.5], ["P", "4i", 0.3658, 0, 0.6909], ["O", "4i", 0.2171, 0, 0.5524], ["O", "4i", 0.3203, 0, 0.8793], ["O", "8j", 0.0233, 0.2478, 0.3348]], "relaxed_in": "r²SCAN", "starting_structure": "a calculated one from the Open Quantum Materials Database"}, "values": {"host_band_gap_eV": 7.39, "stable_charges": [0, -1, -2], "transition_levels": [{"charges": "0/-1", "above_valence_band_eV": 3.27, "below_conduction_band_eV": 4.12}, {"charges": "-1/-2", "above_valence_band_eV": 4.95, "below_conduction_band_eV": 2.45}], "formation_energy_with_fermi_level_at_valence_band_top_eV": {"0": 0.24, "-1": 3.51, "-2": 8.46}, "formation_energy_with_fermi_level_in_mid_gap_eV": -0.19, "growth_for_these_energies": {"favours_the_defect": "most", "chemical_potentials_from_elements_at_0_K_eV": {"Mn": -4.07, "Si": -6.86}, "in_equilibrium_with": ["solid BaMn(PO₄)₂ from OQMD"]}, "unpaired_electrons": {"0": 3, "-1": 4, "-2": 5}, "capture_of_a_carrier": {"charge_before": 0, "captures": "electron", "zero_phonon_line_eV": 4.12, "relaxation_energy_eV": null, "mean_phonon_energy_meV": null, "huang_rhys_factor": null, "classical_barrier_to_nonradiative_capture_eV": null, "emission_peak_if_radiative_eV": null, "emission_width_at_300_K_eV": null}}, "ground_state": {"method": "r²SCAN", "program": "our DFT code", "energy_above_hull_meV_per_atom": 0, "magnetic_order": "none"}, "notes_on_the_results": {"notes": ["Aligned by the mean electrostatic potential, HSE06's valence-band top lies 0.87 eV below r²SCAN's, and its conduction-band bottom 0.32 eV above r²SCAN's, whose gap is 6.20 eV with the supercell's settings. Unless it is said below, a deep level stays put while those edges move, so its depth changes by that edge's shift.", "At a charge of 0, with three unpaired electrons and 93% of the atoms' spin on one Mn, it has 6 O at 1.82 to 1.88 Å, where Si had 6 O at 1.73 to 1.79 Å. At a charge of −1, with four unpaired electrons and 95% of the atoms' spin on one Mn, it has 6 O at 1.84 to 2.03 Å, where Si had 6 O at 1.73 to 1.79 Å. At a charge of −2, with five unpaired electrons and 95% of the atoms' spin on one Mn, it has 6 O at 1.97 to 2.14 Å, where Si had 6 O at 1.73 to 1.79 Å.", "At a charge of 0 the defect can capture an electron from the conduction-band bottom, which frees 4.12 eV. The energy that the atoms then give to phonons is too sensitive to the small forces that were left on the initial structure, so it isn't given, and nor is what follows from it. Any error in HSE06's gap passes into these energies. Transitions within Mn's own d or f shells weren't calculated.", "At a charge of −3 at least one starting structure didn't settle, or rearranged the whole cell, and is left out. Where Mn has a partly filled d or f shell, its levels are less sure, since r²SCAN misplaces such a shell.", "These numbers aren't settled, and are only for information. With the Fermi level at the valence-band top, the formation energy came out at 2.73 eV at a charge of +3.", "O₂ is taken as no richer than at 1000 K and 1 bar, and all else is at 0 K. Elemental Mn is taken as antiferromagnetic, body-centred cubic δ-Mn. That came out below α-Mn, the real form at room temperature, in the collinear magnetic orders that we calculated. With the Fermi level less than 3.88 eV below the conduction-band bottom its energy is below zero, so it would form until it had pushed the Fermi level back.", "Only the nearest neighbours are listed, so longer bonds may be left out. HSE06 often makes so wide a gap too narrow, by a few tenths of an eV or, in the widest, by over 2 eV, so levels may lie further from one edge or both than is given, and one just inside the true gap may be missed. The edges' error also passes into the formation energies of charged states, and of those with a shallow or localised carrier."]}, "run_times": {"this_property": ["Our DFT code, r²SCAN single point (12 atoms, 64 k-points): 7 s on 4 vCPUs (AMD EPYC).", "Our DFT code, HSE06 single point with band energies (12 atoms, 36 k-points, bands at 2 k-points): 30 s on 16 vCPUs (AMD EPYC).", "Our DFT code, r²SCAN single point with band energies (12 atoms, 147 k-points, bands at 4 k-points): 12 s on 4 vCPUs (AMD EPYC).", "Our DFT code, r²SCAN DFPT Γ-point phonons, permittivity and Born charges with their ground state (12 atoms, 64 k-points, further k-points of its own for the field's response): 18 s on 16 vCPUs (AMD EPYC).", "pydefect, finite-size charge corrections, 44 runs: 2 to 4 s each on 4 vCPUs (AMD EPYC), summing to 1.8 min.", "Its runs, timed or not, include those on the perfect crystal, and any on an element, but not those behind its hull of competing phases."]}}